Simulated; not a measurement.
{"formula": "HfSn", "space_group": "P2_13", "property": "orbital make-up of the electronic states", "method": {"name": "r²SCAN, with Löwdin's projections of the states", "program": "our DFT code", "known_error": "In our tests on 61 crystals, our DFT code and VASP agreed within 0.05 eV on a centre and 1 point on a share nine times in ten, but another choice of orbitals often changes a share by 10 to 60% of itself, and typically moves a centre by 0.1 eV, or by 0.3 for an early metal's d and 0.7 for a metal's p."}, "notes": ["Our DFT code projects the states on free atoms' orbitals, made orthogonal by Löwdin's method, and our own script averages over energy, so counts and shares are approximate.", "A shell's centre is the mean energy of the middle 80% of its filled states, over all its element's atoms, and its marks are the means around their 10% and 90% points. Its count includes its share of the bonds, so a formally empty shell has one too.", "Energies are from the Fermi level, and states are counted down to −17 eV. A shell may have gaps between its marks, so its centre is a mean and needn't be a level. Weight in a distant band can pull a mark far out, and the centre too.", "Densities of states are of both spins, and are converged to about 5%, except beside narrow peaks and in dips. Those at the Fermi level are averaged over about 0.1 eV, so beside a steep edge they take in its tail.", "The rest of the states lies in shells that aren't named, such as most elements' outer s, or in no orbital, as between the atoms. Most metals' empty p shells aren't projected on, so their neighbours' counts and shares take in part of that weight.", "These states are calculated without spin–orbit coupling, which would split Hf 5d and Sn 5p."], "structure": {"cell": {"a": 5.643}, "sites": [["Hf", "4a", 0.107, 0.107, 0.107], ["Sn", "4a", 0.4066, 0.4066, 0.4066]], "relaxed_in": "r²SCAN", "starting_structure": "a measured one from the Crystallography Open Database"}, "values": {"filled_shells": {"Hf 5d": {"electrons_per_atom": 3.1, "centre_eV": -1.69, "lower_mark_eV": -5.9, "upper_mark_eV": -0.2}, "Sn 5s": {"electrons_per_atom": 1.3, "centre_eV": -7.43, "lower_mark_eV": -9.4, "upper_mark_eV": -3.2}, "Sn 5p": {"electrons_per_atom": 2.8, "centre_eV": -2.61, "lower_mark_eV": -6.2, "upper_mark_eV": -0.6}}, "states_at_the_fermi_level_per_eV_per_atom": 0.86, "mean_states_per_eV_per_atom_in_ranges_from_the_fermi_level": {"−1.5 to 0 eV": 0.92, "−0.3 to 0 eV": 0.98, "0 to 0.3 eV": 0.66, "0 to 1.5 eV": 0.45}, "shares_at_the_fermi_level_percent": {"Hf 5d": 70, "Sn 5p": 24, "Sn 5s": 1, "the rest": 5}, "states_at_the_fermi_level_per_eV_per_atom_of_its_element": {"Hf 5d": 1.2, "Sn 5s": 0.022, "Sn 5p": 0.42}}, "ground_state": {"method": "r²SCAN", "program": "our DFT code", "energy_above_hull_meV_per_atom": 98, "magnetic_order": "none"}, "notes_on_the_results": {"notes": ["Within 1.5 eV of the Fermi level the density of states, per eV and atom and averaged over about 0.1 eV, is highest (1.66) at −0.70 eV. It stays above half of that from −0.88 to +0.03 eV. Within 1.5 eV of the Fermi level it is lowest (0.31) at +1.20 eV."]}, "run_times": {"this_property": ["Our DFT code, r²SCAN single point with density of states (8 atoms, 7×7×7 k-mesh, 12×12×12 k-mesh for the density of states): 78 s on 4 vCPUs (AMD EPYC)."]}}